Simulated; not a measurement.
{"formula": "BaAg6Si2", "space_group": "P4/mmm", "property": "relaxed structure and formation energy", "method": {"name": "r²SCAN", "program": "dft", "known_error": "On alloys and other crystals with few anions or none in our tests, it missed measured formation enthalpies by 0.05 eV per atom and volumes by 1.5% on average. Its competing phases and elements may have used any of our builds. Put on one zero, their energies agreed within 0.13 meV per atom in nine of ten, but about one magnetic run in fifty ended in another state."}, "notes": ["A learned potential took the relaxation's first steps, and DFT finished it. No distortion of lower symmetry was looked for, except any that an order of spins or orbitals brings, so the crystal may be unstable against one.", "The hull is built from a list of measured and predicted phases of these elements, in the same method. Most of those were relaxed by a learned potential and then loosely by DFT, which in a few left the potential's cell as it was.", "In our tests the cohesive energies of 22 transition metals missed by 0.4 eV per atom on average, and a compound carries its elements' errors in proportion.", "The states at the Fermi level are averaged over about 0.1 eV.", "A label such as Ag1 counts that element's sites, in the structure's order.", "The formation energy is relative to bcc Ba, fcc Ag and diamond Si.", "Our list of phases has no other structure of this formula, so none was compared."], "values": {"formation_energy_eV_per_atom": -0.125, "energy_above_hull_meV_per_atom": 47, "cohesive_energy_eV_per_atom": 3.3, "band_gap_eV": 0.0, "states_at_fermi_level_per_eV_per_atom": 0.27, "unenhanced_sommerfeld_coefficient_mJ_per_K2_per_mol_of_atoms": 0.64, "density_g_per_cm3": 7.82, "volume_Å3_per_atom": 19.83, "magnetic_order": "none", "dimensions_of_bonding": 3, "is_polar": false, "nearest_neighbours_Å": {"Si–Si": 2.47, "Ag–Si": 2.64, "Ag–Ag": 2.85, "Ba–Ag": 3.42}, "neighbours": {"Ba": "8 Ag at 3.42 Å and 8 Si at 3.48 Å", "Ag1": "12 Ag (8 at 2.85 and 4 at 3.25 Å) [distorted cuboctahedron]", "Ag2": "12 Ag (8 at 2.85 and 4 at 3.25 Å) and 2 Si at 2.99 Å", "Ag3": "2 Si at 2.64 Å, 9 Ag (4 at 2.85, 4 at 3.25 and 1 at 3.39 Å) and 2 Ba at 3.42 Å", "Si": "1 Si at 2.47 Å, 5 Ag (4 at 2.64 and 1 at 2.99 Å) and 4 Ba at 3.48 Å"}, "lowest_mixture_of_other_formulas": [{"formula": "Ag", "share_of_atoms": 0.611}, {"formula": "Ba2AgSi3", "space_group": "Fddd", "share_of_atoms": 0.333, "formation_energy_eV_per_atom": -0.518, "structure_is_from": "the Materials Project"}, {"formula": "Si", "share_of_atoms": 0.056}], "energy_above_that_mixture_meV_per_atom": 47}, "structure": {"cell": {"a": 4.596, "c": 8.448}, "sites": [["Ba", "1a", 0, 0, 0], ["Ag", "1b", 0, 0, 0.5], ["Ag", "1d", 0.5, 0.5, 0.5], ["Ag", "4i", 0, 0.5, 0.2995], ["Si", "2h", 0.5, 0.5, 0.146]], "relaxed_in": "r²SCAN", "before_relaxation": {"source": "a calculated one from the Alexandria database", "space_group": "P4/mmm", "cell": {"a": 4.611, "c": 8.619}, "sites": [["Ba", "1a", 0, 0, 0], ["Ag", "1b", 0, 0, 0.5], ["Ag", "1d", 0.5, 0.5, 0.5], ["Ag", "4i", 0, 0.5, 0.2956], ["Si", "2h", 0.5, 0.5, 0.1446]]}}, "notes_on_the_results": {"notes": ["The relaxed crystal is itself among the listed phases, one from Alexandria.", "No lower state came from starting with parallel or opposed spins.", "Its electrons could fill whole bands, but these overlap the next by at least 1.86 eV."]}, "run_times": {"relaxation_and_ground_state": ["The learned potential PET-MAD, first guess at the structure, which DFT may not use (9 atoms): 10 s on 4 vCPUs (AMD EPYC).", "r²SCAN single point, 13 runs: from 8 s (9 atoms, 196 k-points, light settings) to 36 s (18 atoms, 100 k-points, spin-polarised, light settings) on 4 vCPUs (AMD EPYC), summing to 3.8 min.", "r²SCAN single point (18 atoms, 128 k-points, spin-polarised, light settings): 17 s on 16 vCPUs (AMD EPYC).", "r²SCAN relaxation (9 atoms, 192 k-points, 5 steps): 17 s on 4 vCPUs (AMD EPYC).", "r²SCAN relaxation (9 atoms, 486 k-points, 5 steps): 11 s on 16 vCPUs (AMD EPYC).", "r²SCAN single point with band energies (9 atoms, 294 k-points, bands at 126 k-points): 10 s on 16 vCPUs (AMD EPYC).", "Together these used 27 vCPU-minutes."]}}